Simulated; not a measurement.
{"material": "Fm-3m Ni(100) on Fm-3m ScB₁₂(100)", "family": "joints between two conductors", "design": {"substrate": "ScB12", "film": "Ni", "fit": 1}, "method": "One abrupt interface between two stoichiometric slabs in vacuum, at 0 K, with the film strained to the substrate. Indices are on the axes of each space group's standard setting. Each crystal was relaxed beforehand in r²SCAN+rVV10 in VASP. The learned potential PET-MAD ranked its faces and endings, and with D3 chose the arrangement, and but for magnetic metals and some other magnets set the film's thinning and inner displacements and each slab's far face, which DFT holds as they are. r²SCAN+rVV10 in our DFT code (PAW, 480 eV, dipole correction) relaxed up to 6 Å on each side of the interface, and the same atoms of each slab alone, for up to three pairs of endings. The values are those of the pair with the highest work of separation less the cost of its two cuts, which is the potential's less what the bare slabs gain in DFT.", "check_against_measurements": {"summary": "The works were compared with published values for 30 pairs. The 6 pairs of solid elements, whose values rest on estimated surface energies, were 0.27 J/m² off (root mean square), but the 24 of a metal on a carbide, nitride or boride, mostly measured as liquid drops and then raised by 28% (the median by which the solid metals' calculated surface energies exceed their liquids' measured surface tensions), were 1.3 J/m² too high on average, and their differences hardly beat predicting none (1.15 against 1.26 J/m²). The work functions of 41 faces, nearly all of elements, were 0.31 eV off, and 0.11 eV too low on average. Works between other compounds, and the distance, are unchecked. About a fifth of the library was added after this comparison: most of its magnets, ordered alloys and semimetals, every crystal of over 24 atoms, and those with Pr, Nd or a noble gas.", "properties": {"work of separation": {"bar": "missed, with an error in a change of 1.18 J/m², against a bar of 0.45 and 1.44 for predicting no change", "least_change_taken_as_resolved": "1.45 J/m²"}, "contact potential": {"bar": "missed, with an error in a change of 0.41 eV, against a bar of 0.30 and 0.82 for predicting no change", "least_change_taken_as_resolved": "0.45 eV"}}}, "warnings": ["Nothing tests how far the two crystals would react in time, or whether this interface could be grown. Other faces, endings or oxygen contents can give very different values."], "caution": "Some of these results are doubtful; see the notes after them.", "substrate": {"formula": "ScB12", "space_group": "Fm-3m", "lattice_lengths_A": [7.398, 7.398, 7.398], "face": "(100)", "cells_in_the_ending": 1, "outer_planes_before_relaxing": "ScB₄, B₄ at 1.3 Å, B₄ at 2.4 Å", "on_the_relaxed_bare_face": "each element's outermost atom lies at a depth of 0.0 Å for B and 0.2 Å for Sc", "bare_work_function_eV": 4.0}, "film": {"formula": "Ni", "space_group": "Fm-3m", "lattice_lengths_A": [3.469, 3.469, 3.469], "face": "(100)", "cells_in_the_ending": 1, "outer_planes_before_relaxing": "Ni, Ni at 1.7 Å", "note": "The lattice lengths are the unstrained crystal's, and the bare levels the strained film's.", "bare_work_function_eV": 5.04}, "fit": "9 cells of Ni(100) on 2 of ScB₁₂(100), with [01-1] along [001], in 54.7 Å² and 141 atoms; the film is strained by +0.5% and +0.5% in the plane and −0.6% along its normal", "values": {"work_of_separation_J_per_m2": 4.33, "shortest_distance_across_A": 2.02, "contact_potential_eV": 1.05}, "standard_errors": {"work_of_separation_J_per_m2": 0.04, "contact_potential_eV": 0.53, "shortest_distance_across_A": 0.07}, "definitions": {"work_of_separation_J_per_m2": "The energy to part the interface into two relaxed slabs, with the film still strained.", "shortest_distance_across_A": "The shortest distance between an atom of the substrate and one of the film.", "contact_potential_eV": "The film's work function less the substrate's, on the bare faces that join.", "standard_errors": "Rough allowances for tied endings, a field in a slab, charge in r²SCAN's bands or a semimetal's gap on the k-mesh. They aren't statistical, and leave out the method's own error."}, "search": ["the learned potential PET-MAD, with D3's dispersion, relaxed 32 placings of 2 pairs of endings, and has a work of separation of 4.86 J/m² for this one", "ScB₁₂ ends, before relaxing and in one cell of its face, in ScB₄, B₄ at 1.3 Å, B₄ at 2.4 Å", "in the search, ferromagnetic Ni kept its bulk's structure throughout"], "other_endings": ["in the same DFT with ScB₁₂ ending in B₄, B₄ at 1.2 Å, ScB₄ at 2.4 Å, which ranks 0.14 J/m² behind: contact potential −0.02 eV and work of separation 4.24 J/m², with a bare work function of 5.06 eV for ScB₁₂ and Ni–B nearest across (its joined cell's furthest atom, of B, moved 0.94 Å)", "another pair of endings ties with the first, in this ranking or in the potential's alone, so its values could have come first"], "bonding": "shortest distance across 2.02 Å (Ni–B, the film's atom first); contacts within 1.17 times their covalent radii and 0.7 Å of both atoms' shortest: Ni–B 29.2 per nm² at 2.02–2.05 Å, Ni–Sc 1.8 per nm² at 2.32 Å", "structure": {"cell_A": [[5.231, 5.231, 0.0], [-5.231, 5.231, 0.0], [0.0, 0.0, 35.84]], "symbols": "B B B B B B B B Sc B B B B B B B B B B B B Sc B B B B B B B B B B B B Sc B B B B B B B B B B B B Sc B B B B B B B B B B B B Sc B B B B B B B B B B B B Sc B B B B Ni Ni Ni Ni Ni Ni Ni Ni Ni Ni Ni Ni Ni Ni Ni Ni Ni Ni Ni Ni Ni Ni Ni Ni Ni Ni Ni Ni Ni Ni Ni Ni Ni Ni Ni Ni Ni Ni Ni Ni Ni Ni Ni Ni Ni Ni Ni Ni Ni Ni Ni Ni Ni Ni Ni Ni Ni Ni Ni Ni Ni Ni Ni", "substrate_atoms": 78, "positions_from_the_learned_potential_A": [[-4.23, 6.22, 7.06], [-0.99, 9.46, 7.06], [0.58, 4.65, 7.13], [-0.58, 5.81, 7.15], [-3.26, 7.2, 7.88], [-1.97, 8.49, 7.88], [1.59, 3.64, 8.1], [-1.58, 6.81, 8.13], [0.0, 10.45, 9.53], [0.86, 2.58, 9.3], [-0.84, 7.9, 9.3], [-2.67, 6.08, 9.3], [2.64, 4.38, 9.3], [3.52, 3.52, 10.56], [-3.52, 6.95, 10.56], [-1.74, 6.97, 10.56], [1.75, 3.48, 10.58], [4.35, 4.35, 11.77], [0.89, 0.89, 11.77], [-0.89, 6.12, 11.77], [0.89, 4.35, 11.77], [-2.62, 7.84, 13.06], [-1.77, 5.24, 13.01], [-3.46, 5.23, 13.03], [0.0, 3.46, 13.01], [-0.01, 1.77, 13.03], [0.89, 0.89, 14.28], [4.34, 4.34, 14.27], [0.89, 4.34, 14.26], [-0.89, 6.12, 14.26], [1.69, 1.7, 15.56], [3.53, 3.53, 15.55], [1.74, 3.49, 15.48], [-1.74, 6.97, 15.48], [5.23, 5.23, 16.34], [0.93, 2.73, 16.82], [-0.94, 7.72, 16.82], [-2.49, 6.17, 16.82], [2.5, 4.29, 16.82], [1.0, 6.22, 7.06], [-0.99, 4.23, 7.06], [0.58, 9.88, 7.13], [4.65, 5.81, 7.15], [1.98, 7.2, 7.88], [-1.97, 3.26, 7.88], [1.59, 8.87, 8.1], [-1.58, 1.58, 8.13], [0.0, 5.22, 9.53], [0.86, 7.81, 9.3], [-0.84, 2.67, 9.3], [2.56, 6.08, 9.3], [-2.59, 4.38, 9.3], [-1.71, 3.52, 10.56], [1.71, 6.95, 10.56], [-1.74, 1.74, 10.56], [-3.48, 3.48, 10.58], [-0.89, 4.35, 11.77], [0.89, 6.12, 11.77], [4.35, 6.12, 11.77], [-4.35, 4.35, 11.77], [2.61, 7.84, 13.06], [3.46, 5.24, 13.02], [1.77, 5.23, 13.01], [0.0, 8.69, 13.03], [-0.01, 7.0, 13.01], [0.9, 6.13, 14.26], [-0.9, 4.33, 14.25], [0.89, 9.57, 14.28], [4.34, 6.12, 14.28], [1.74, 6.98, 15.48], [-1.75, 3.49, 15.48], [1.69, 8.77, 15.56], [3.54, 6.92, 15.56], [0.0, 5.23, 16.41], [0.93, 7.73, 16.82], [-0.94, 2.73, 16.82], [2.5, 6.17, 16.82], [-2.49, 4.29, 16.82], [1.74, 5.23, 28.78], [3.49, 5.23, 27.06], [1.74, 5.23, 25.34], [3.49, 5.23, 23.61], [1.74, 5.23, 21.89], [3.49, 5.23, 20.16], [1.74, 5.23, 18.44], [3.49, 6.97, 28.78], [-0.0, 1.74, 27.06], [3.49, 6.97, 25.34], [-0.0, 1.74, 23.61], [3.49, 6.97, 21.89], [-0.0, 1.74, 20.16], [3.49, 6.97, 18.44], [-0.0, 3.49, 28.78], [1.74, 3.49, 27.06], [-0.0, 3.49, 25.34], [1.74, 3.49, 23.61], [-0.0, 3.49, 21.89], [1.74, 3.49, 20.16], [-0.0, 3.49, 18.44], [-1.74, 8.72, 28.78], [-0.0, 8.72, 27.06], [-1.74, 8.72, 25.34], [-0.0, 8.72, 23.61], [-1.74, 8.72, 21.89], [-0.0, 8.72, 20.16], [-1.74, 8.72, 18.44], [-0.0, 10.46, 28.78], [-3.49, 5.23, 27.06], [-0.0, 10.46, 25.34], [-3.49, 5.23, 23.61], [-0.0, 10.46, 21.89], [-3.49, 5.23, 20.16], [-0.0, 10.46, 18.44], [-3.49, 6.97, 28.78], [-1.74, 6.97, 27.06], [-3.49, 6.97, 25.34], [-1.74, 6.97, 23.61], [-3.49, 6.97, 21.89], [-1.74, 6.97, 20.16], [-3.49, 6.97, 18.44], [-0.0, 6.97, 28.78], [1.74, 6.97, 27.06], [-0.0, 6.97, 25.34], [1.74, 6.97, 23.61], [-0.0, 6.97, 21.89], [1.74, 6.97, 20.16], [-0.0, 6.97, 18.44], [1.74, 8.72, 28.78], [-1.74, 3.49, 27.06], [1.74, 8.72, 25.34], [-1.74, 3.49, 23.61], [1.74, 8.72, 21.89], [-1.74, 3.49, 20.16], [1.74, 8.72, 18.44], [-1.74, 5.23, 28.78], [-0.0, 5.23, 27.06], [-1.74, 5.23, 25.34], [-0.0, 5.23, 23.61], [-1.74, 5.23, 21.89], [-0.0, 5.23, 20.16], [-1.74, 5.23, 18.44]], "relaxed_positions_A": [[-4.23, 6.22, 7.06], [-0.99, 9.46, 7.06], [0.58, 4.65, 7.13], [-0.58, 5.81, 7.15], [-3.26, 7.2, 7.88], [-1.97, 8.49, 7.88], [1.59, 3.64, 8.1], [-1.58, 6.81, 8.13], [0.0, 10.45, 9.53], [0.86, 2.58, 9.3], [-0.84, 7.9, 9.3], [-2.67, 6.08, 9.3], [2.64, 4.38, 9.3], [3.52, 3.52, 10.56], [-3.52, 6.95, 10.56], [-1.74, 6.97, 10.56], [1.75, 3.48, 10.58], [4.35, 4.35, 11.77], [0.89, 0.89, 11.77], [-0.89, 6.12, 11.77], [0.89, 4.35, 11.77], [-2.62, 7.85, 12.97], [-1.79, 5.24, 13.0], [-3.49, 5.23, 13.06], [0.01, 3.44, 13.0], [-0.0, 1.74, 13.06], [0.84, 0.84, 14.39], [4.39, 4.39, 14.39], [0.93, 4.3, 14.23], [-0.93, 6.16, 14.23], [1.65, 1.65, 15.68], [3.58, 3.58, 15.68], [1.8, 3.43, 15.4], [-1.8, 7.03, 15.4], [5.23, 5.23, 16.52], [0.94, 2.88, 16.78], [-0.95, 7.59, 16.78], [-2.36, 6.18, 16.78], [2.35, 4.29, 16.78], [1.0, 6.22, 7.06], [-0.99, 4.23, 7.06], [0.58, 9.88, 7.13], [4.65, 5.81, 7.15], [1.98, 7.2, 7.88], [-1.97, 3.26, 7.88], [1.59, 8.87, 8.1], [-1.58, 1.58, 8.13], [0.0, 5.22, 9.53], [0.86, 7.81, 9.3], [-0.84, 2.67, 9.3], [2.56, 6.08, 9.3], [-2.59, 4.38, 9.3], [-1.71, 3.52, 10.56], [1.71, 6.95, 10.56], [-1.74, 1.74, 10.56], [-3.48, 3.48, 10.58], [-0.89, 4.35, 11.77], [0.89, 6.12, 11.77], [4.35, 6.12, 11.77], [-4.35, 4.35, 11.77], [2.61, 7.85, 13.09], [3.49, 5.23, 13.06], [1.79, 5.22, 13.01], [-0.0, 8.72, 13.06], [-0.01, 7.02, 13.0], [0.86, 6.1, 14.24], [-0.87, 4.37, 14.24], [0.92, 9.54, 14.36], [4.31, 6.15, 14.36], [1.71, 6.94, 15.43], [-1.71, 3.52, 15.43], [1.72, 8.75, 15.63], [3.51, 6.95, 15.63], [-0.0, 5.23, 16.38], [0.91, 7.59, 16.78], [-0.92, 2.88, 16.78], [2.36, 6.15, 16.78], [-2.36, 4.32, 16.78], [1.74, 5.23, 28.82], [3.49, 5.23, 27.09], [1.74, 5.23, 25.37], [3.49, 5.23, 23.64], [1.73, 5.23, 21.92], [3.43, 5.23, 20.24], [1.77, 5.23, 18.49], [3.49, 6.98, 28.82], [-0.0, 1.74, 27.09], [3.49, 6.98, 25.37], [-0.0, 1.74, 23.64], [3.48, 6.98, 21.92], [-0.0, 1.8, 20.24], [3.52, 6.94, 18.26], [-0.0, 3.49, 28.82], [1.74, 3.49, 27.09], [-0.0, 3.49, 25.37], [1.74, 3.49, 23.64], [-0.0, 3.5, 21.92], [1.76, 3.47, 20.19], [-0.0, 3.46, 18.49], [-1.75, 8.72, 28.82], [-0.0, 8.72, 27.09], [-1.75, 8.72, 25.37], [-0.0, 8.72, 23.64], [-1.75, 8.71, 21.93], [-0.0, 8.67, 20.24], [-1.72, 8.75, 18.29], [-0.0, 10.46, 28.82], [-3.49, 5.23, 27.09], [-0.0, 10.46, 25.37], [-3.49, 5.23, 23.64], [-0.0, 10.46, 21.92], [-3.44, 5.23, 20.24], [-0.0, 10.46, 18.84], [-3.49, 6.98, 28.82], [-1.75, 6.98, 27.09], [-3.49, 6.98, 25.37], [-1.75, 6.98, 23.64], [-3.49, 6.98, 21.93], [-1.76, 6.99, 20.19], [-3.52, 6.95, 18.28], [-0.0, 6.98, 28.82], [1.74, 6.98, 27.09], [-0.0, 6.98, 25.37], [1.74, 6.98, 23.64], [-0.0, 6.97, 21.92], [1.76, 6.99, 20.18], [-0.0, 7.0, 18.49], [1.74, 8.72, 28.82], [-1.75, 3.49, 27.09], [1.74, 8.72, 25.37], [-1.75, 3.49, 23.64], [1.75, 8.71, 21.92], [-1.76, 3.47, 20.18], [1.71, 8.75, 18.26], [-1.75, 5.23, 28.82], [-0.0, 5.23, 27.09], [-1.75, 5.23, 25.37], [-0.0, 5.23, 23.64], [-1.74, 5.23, 21.92], [-0.0, 5.23, 20.19], [-1.77, 5.23, 18.49]], "largest_force_eV_per_A": 0.052}, "notes_on_the_results": {"warnings": ["ScB₁₂ has few states at its Fermi level, which its faces, strain or doping can therefore move, and it's calculated without spin–orbit coupling."]}, "run_times": ["structure search with the learned potential PET-MAD and D3 (141 atoms): 235 s on 16 vCPUs (Intel Xeon).", "r²SCAN+rVV10 relaxation of a slab in our DFT code, 5 runs (63 to 141 atoms): 104 to 1,923 s each on 16 vCPUs (Intel Xeon).", "r²SCAN+rVV10 single point of a slab in our DFT code, 3 runs (63 to 141 atoms): 18 to 1,039 s each on 60 vCPUs (AMD EPYC, Intel Xeon).", "r²SCAN+rVV10 single point of a slab in our DFT code, 3 runs (63 to 78 atoms): 50 to 85 s each on 16 vCPUs (Intel Xeon)."]}